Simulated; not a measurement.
{"formula": "Zr2BSe", "space_group": "R-3m", "property": "electric field gradients and quadrupole couplings", "method": {"name": "r²SCAN", "program": "dft", "known_error": "In our tests on 74 crystals, 83 quadrupole couplings of various elements lay typically 10% from the measured ones, and within 25% four times in five, though small ones can be far off."}, "notes": ["The gradients are for atoms at rest. Vzz is the tensor's principal value of largest size. A coupling is the size of eQVzz/h, for the isotope's tabulated quadrupole moment Q (Stone, IAEA, INDC(NDS)-0833, 2021)."], "caution": "Some of these results are doubtful; see the notes after them.", "values": {"sites": {"Zr": {"Vzz_1e21_V_per_m2": 1.28, "asymmetry": 0.0, "isotope": "91Zr", "quadrupole_coupling_size_MHz": 5.44, "highest_NQR_line_MHz": 1.63}, "B": {"Vzz_1e21_V_per_m2": 0.05, "asymmetry": 0.0, "Vzz_axis": "along c", "isotope": "11B", "quadrupole_coupling_size_MHz": 0.052, "highest_NQR_line_MHz": 0.026}, "Se": {"Vzz_1e21_V_per_m2": 3.36, "asymmetry": 0.0}}}, "structure": {"cell": {"a": 3.585, "c": 19.005}, "sites": [["Zr", "6c", 0, 0, 0.2665], ["B", "3a", 0, 0, 0], ["Se", "3b", 0, 0, 0.5]], "relaxed_in": "r²SCAN", "starting_structure": "a calculated one from the Alexandria database"}, "ground_state": {"method": "r²SCAN", "program": "dft", "energy_above_hull_meV_per_atom": 44, "magnetic_order": "none"}, "notes_on_the_results": {"notes": ["By Löwdin's projections, B's p orbital along the axis of Vzz holds 0.97 electrons, and the two across it 0.93 each on average. These counts move charge from anions to cations, so they compare only between sites with like neighbours, and to about 0.03 electron. In our tests an imbalance of under 0.2 electron followed the gradient poorly.", "At Zr and Se, a coarser mesh of k-points may change the gradient by up to a quarter, or by 0.04 × 10²¹ V/m² where it is small.", "The remaining notes are on the crystal's structure and ground state.", "The crystal lies 44 meV per atom above another structure of this formula, one from our own calculations in space group P6_3/mmc."]}, "run_times": {"this_property": ["r²SCAN single point with electric field gradients (4 atoms, 16,384 k-points): 9 s on 16 vCPUs (AMD EPYC).", "r²SCAN single point with electric field gradients (4 atoms, 6,250 k-points): 25 s on 4 vCPUs (AMD EPYC).", "r²SCAN single point (4 atoms, 3,200 k-points): 17 s on 4 vCPUs (AMD EPYC).", "Together these used 5.2 vCPU-minutes."]}}